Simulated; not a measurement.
{"formula": "Li2BeCl4", "space_group": "I-42m", "property": "refractive index and optical absorption", "method": {"name": "r²SCAN by independent particles, moved to HSE06's gap, without excitons, local fields, phonons or spin–orbit coupling", "program": "dft", "known_error": "In our tests on 54 crystals with direct gaps over 1.2 eV, it missed the refractive index measured below the gap by 3% on average, while Abbe numbers were about a quarter too high, and absorption near the edge was often only half the measured."}, "notes": ["The onsets rest on HSE06's gap, which is too narrow in such halides, and leave out excitons, which lower a real edge and so take back part of that error. In our tests on five, that gap lay from 1.5 eV under the measured edge of absorption to 0.3 above it.", "The remaining notes are on the crystal's structure and ground state.", "The gap of a halide in r²SCAN is typically 25 to 35% too narrow, by our tests."], "caution": "The crystal's structure or ground state is in some doubt; see the notes after the results.", "structure": {"cell": {"a": 5.647, "c": 9.513}, "sites": [["Li", "4d", 0, 0.5, 0.25], ["Be", "2a", 0, 0, 0], ["Cl", "8i", 0.2118, 0.2118, 0.1184]], "relaxed_in": "r²SCAN", "starting_structure": "a calculated one from the Open Quantum Materials Database"}, "values": {"refractive_index_at_long_wavelengths": 1.61, "electronic_permittivity": 2.58, "refractive_index_at_589_nm": 1.62, "birefringence_at_long_wavelengths": 0.003, "birefringence_at_589_nm": 0.003, "abbe_number": 54, "onset_of_direct_absorption_at_1_per_μm_eV": 7.75, "onset_above_band_gap_eV": 0.14, "onset_of_direct_absorption_at_10_per_μm_eV": 8.26, "direct_absorption_at_589_nm_per_μm": 0, "efficiency_of_an_ideal_solar_cell_0.5_μm_thick_by_direct_absorption_percent": 0.0}, "ground_state": {"method": "r²SCAN", "program": "dft", "energy_above_hull_meV_per_atom": 6, "magnetic_order": "none"}, "notes_on_the_results": {"notes": ["Every transition is moved up by 0.65 eV, which makes the least direct gap 7.70 eV, as in HSE06. The band gap in HSE06 is 7.61 eV, and without phonons nothing is absorbed between the two.", "The transition across r²SCAN's least direct gap, at Γ, is allowed: its Kane energy 2|p|²/m is 3.36 eV, as a mean over polarisations (0.00 across c and 10 along c). Another strong transition lies only 0.10 eV higher, and isn't counted.", "Some polarisation reaches 1 per μm at 7.70 eV, and at 7.80 eV all of them do, a spread of 0.10 eV. By axis, it is first reached at 7.80 eV across c and 7.70 eV along c.", "Up to 15 eV, the mean ε₂, smoothed by 0.1 eV, has a peak of 5.4 at 12.0 eV.", "The remaining notes are on the crystal's structure and ground state.", "The crystal lies 6 meV per atom above another structure of this formula, one from the Materials Project in space group Pnma."]}, "run_times": {"this_property": ["HSE06 single point with band energies (7 atoms, 32 k-points, bands at 4 k-points): 5 s on 16 vCPUs (Intel Xeon).", "r²SCAN single point with independent-particle optics (7 atoms, 5×5×5 k-mesh, 52 bands, k·p interpolation between the k-points): 26 s on 4 vCPUs (Intel Xeon).", "r²SCAN single point with independent-particle optics (7 atoms, 5×5×5 k-mesh, 1 k-point for the optics, 21 empty bands): 10 s on 4 vCPUs (Intel Xeon).", "Together these used 3.7 vCPU-minutes."]}}